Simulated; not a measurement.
{"formula": "Rb2NaVF6", "space_group": "R-3m", "property": "magnetic ordering temperature, exchange couplings and magnons", "method": {"name": "r²SCAN+U (U = 1 eV on V) fit to collinear orders' energies, with a classical Monte Carlo", "program": "The DFT code and UppASD 6.0.2", "known_error": "On oxides and fluorides with a U it was mostly too low, and came within a quarter of the measured ordering temperature for 7 of 9 in our first test but only 1 of 11 in a second, where it gave 0.1 to 2 times the measured one, and it was far too high for a ferromagnetic iodide."}, "notes": ["These values belong to the calculated collinear order, which may well not be the real one, and another order would have others.", "The couplings are from the energies of collinear orders, with the relaxed crystal held. 12 runs were made, in cells of up to 40 atoms. The k-meshes have 16 to 36 points.", "The remaining notes are on the crystal's structure and ground state.", "In our tests on five chlorides and bromides, the gap in r²SCAN with a U was up to 1.5 eV too narrow. We have tested no fluoride, whose gap may be several eV too narrow.", "r²SCAN+U can choose the wrong magnetic order, or give one to a crystal that really has none.", "With a U, an order of the d orbitals can distort a crystal far more than it really does."], "caution": "The crystal's structure or ground state is in some doubt; see the notes after the results.", "values": {"curie_temperature_K": null}, "structure": {"cell": {"a": 5.963, "c": 14.672}, "sites": [["Rb", "6c", 0, 0, 0.2492], ["Na", "3a", 0, 0, 0], ["V", "3b", 0, 0, 0.5], ["F", "18h", 0.1539, 0.8461, 0.577]], "relaxed_in": "r²SCAN+U (U = 1 eV on V)", "starting_structure": "a measured one from the Crystallography Open Database"}, "ground_state": {"method": "r²SCAN+U", "program": "dft", "energy_above_hull_meV_per_atom": 0, "magnetic_order": "ferromagnetic", "kind_of_order_is_decided_in_this_method": false}, "notes_on_the_results": {"notes": ["They are fitted to E = −Σ J e·e over pairs of unit vectors, so a positive J favours parallel spins. There are 3 couplings, out to 8.4 Å, which take in those of longer bonds. Of the couplings, 1 is too small to tell from none, and taken as none. The fit misses the energies by 0.00 meV per spin, where those energies span 0.06 meV per spin. The spins are V 2.0 μB, by the orders' net moments.", "No coupling reaches 0.01 meV, so its spins are as good as free, and there are no values.", "The remaining notes are on the crystal's structure and ground state.", "The crystal's structure is within 0.1 Å of space group Fm-3m.", "The crystal's relaxation began in space group Fm-3m with 10 atoms in the primitive cell, and didn't keep that symmetry.", "The magnetic order is undecided, since the lowest states are too close to rank with confidence.", "The gap depends on the order: in r²SCAN+U and on the same k-points, another state, with opposed spins and no net moment, has a gap that is 0.06 eV wider."]}, "run_times": {"this_property": ["r²SCAN+U single point, 6 runs (20 atoms, spin-polarised): from 13 s to 21 s (both of those: 32 k-points) on 4 vCPUs (AMD EPYC), summing to 95 s.", "r²SCAN+U single point, 6 runs (40 atoms, 16 k-points, spin-polarised): 11 to 23 s each on 16 vCPUs (AMD EPYC), summing to 93 s.", "Together these used 31 vCPU-minutes."]}}